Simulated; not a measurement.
{"formula": "TiTaMo6", "space_group": "P4/mmm", "property": "plasma frequency and Fermi velocity", "method": {"name": "r²SCAN", "program": "The DFT code and BoltzTraP2 26.3.1", "known_error": "In our tests on 28 metals, its plasma frequencies missed the measured ones by 13% in the median and were mostly too high, most of all in the magnets Fe and FeSn, at 1.7 and 2.6 times the measured."}, "notes": ["BoltzTraP2 interpolated the bands from 396 irreducible k-points. The sums over the Fermi surface are at 300 K, without spin–orbit coupling. The plasma frequency is Drude's, unscreened. All electrons are taken to have one mean free path λ, which isn't calculated. Correlations that make electrons heavier are left out."], "values": {"plasma_frequency_eV": 6.98, "rms_fermi_velocity_1e5_m_per_s": 7.48, "resistivity_times_mean_free_path_1e-16_ohm_m2": 8.03, "lowest_plasma_frequency_eV": 6.86, "highest_plasma_frequency_eV": 7.22, "resistivity_times_mean_free_path_along_best_axis_1e-16_ohm_m2": 7.7, "resistivity_times_mean_free_path_along_worst_axis_1e-16_ohm_m2": 8.2}, "structure": {"cell": {"a": 4.478, "c": 6.321}, "sites": [["Ti", "1a", 0, 0, 0], ["Ta", "1d", 0.5, 0.5, 0.5], ["Mo", "1b", 0, 0, 0.5], ["Mo", "1c", 0.5, 0.5, 0], ["Mo", "4i", 0, 0.5, 0.2487]], "relaxed_in": "r²SCAN", "starting_structure": "a calculated one from the Open Quantum Materials Database"}, "ground_state": {"method": "r²SCAN", "program": "dft", "energy_above_hull_meV_per_atom": 37, "magnetic_order": "none"}, "notes_on_the_results": {"notes": ["The plasma frequency is 6.86 eV in the ab plane and 7.22 along c, with a root mean square of 6.98. On their own k-mesh, these sums have 0.53 states per eV and atom at the Fermi level.", "The resistivity times λ is 8.20 × 10⁻¹⁶ Ω m² in the ab plane and 7.70 along c, with a harmonic mean of 8.03."]}, "run_times": {"this_property": ["r²SCAN single point with band energies, 2 runs (8 atoms, 392 k-points): 12 s (bands at 72 k-points) and 15 s (bands at 168 k-points) on 4 vCPUs (AMD EPYC).", "r²SCAN single point with band energies, 3 runs (8 atoms, 392 k-points): from 11 s (bands at 396 k-points) to 13 s (bands at 320 k-points) on 16 vCPUs (AMD EPYC), summing to 35 s.", "BoltzTraP2, band interpolation and Boltzmann transport, 3 runs (8 atoms, 8 bands): from 10 s (72 irreducible k-points) to 15 s (396 irreducible k-points) on 4 vCPUs (AMD EPYC), summing to 37 s.", "Together these used 14 vCPU-minutes."]}}